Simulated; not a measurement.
{"material": "amorphous Ge₀.₆Ga₀.₄O₁.₈ on 4H-SiC", "family": "amorphous insulators on GaN and silicon carbide", "design": {"channel": "4H-SiC", "host": "Ge", "guest": "Ga", "share": 0.4, "nitrogen": 0}, "what": "band alignment of amorphous Ge₀.₆Ga₀.₄O₁.₈ on 4H-SiC(0001)", "method": "The line-up is the mean of 10 stacks in r²SCAN, and the insulator's edges are the median of 6 vibrating cells in dielectric-dependent PBE0. All were quenched with the learned potential PET-MAD. The channel's edges are HSE06's, with spin–orbit coupling. The code is our DFT code, but for the channel's lattice and spin–orbit shift and the permittivity, which are VASP's. The interfaces are abrupt, with no interlayer. A stack has a gap if r²SCAN gives it over 0.3 eV at its one k-point. The others are averaged in, and the barriers are unsound if they are the majority. The optical permittivity is from r²SCAN in VASP.", "check_against_measurements": {"summary": "Barriers for holes were compared with 18 photoemission values from three groups, mostly of simple oxides on GaN. A change of insulator within one group's values was 0.63 eV off, against 1.03 eV for predicting no change, but among the metal oxides alone it was hardly better than predicting no change. Barriers for electrons failed the same check (1.6 eV off, no better than no change), and oxynitrides, the interface's own dipole and the other properties are unchecked.", "properties": {"barrier for holes": {"bar": "missed, with an error in a change of 0.63 eV, where 0.5 was allowed and predicting no change gives 1.03", "least_change_taken_as_resolved": "0.65 eV"}}, "failed": {"barrier for electrons": "an error in a change of 1.63 eV, against a bar of 0.50 and 1.60 for predicting no change"}}, "known_limit": "Against 12 measured cases on GaN and SiC, ten of this method's conduction edges were within about 0.8 eV, as often high as low. MgO's was about 3 eV too low, and that of an oxide of Al and Ti 1.5 eV too high. So a change in the barrier for electrons between insulators was no better than predicting none.", "caveats": ["By our own rule, a cell is partly crystallised if its cations' strongest Bragg peak is over half a perfect crystal's. Glassy ones have 0.15 to 0.4 of it, and some lie between.", "The hybrid's gaps of these glasses can miss those of real films by about 2 eV either way. Silica's is 9.9 eV against a measured 8.9 (Afanas'ev and Stesmans, 2000), and MgO's barriers on GaN are 2.3 eV for holes and 0.1 for electrons, against a measured 1.2 and 2.8 (Supardan and colleagues, 2019)."], "percent_of_stacks_with_a_gap": 100.0, "channel_gap_ev": 3.137, "values": {"electron_barrier_ev": -0.292, "hole_barrier_ev": 3.045, "insulator_gap_ev": 5.89, "density_g_cm3": 3.872, "optical_permittivity": 2.729}, "standard_errors_of_sampling": {"electron_barrier_ev": 0.14, "hole_barrier_ev": 0.196, "insulator_gap_ev": 0.188, "density_g_cm3": 0.05, "optical_permittivity": 0.026}, "partly_crystallised_but_counted_with_the_rest": {"stacks": "0 of 10", "cells_of_the_glass": "0 of 6"}, "definitions": "The barrier for holes is the channel's valence edge less the insulator's, and that for electrons is the insulator's conduction edge less the channel's. By our own rule, the glass's valence edge passes over one filled level for every 20 anions, which in oxides usually puts it 0.2 to 0.7 eV under the highest, and with nitrogen can put it further. Its conduction edge passes over up to as many empty levels that are spread over fewer than ten atoms.", "run_times": ["r²SCAN and HSE06 on the channel's crystal in our DFT code (8 atoms): 8 s on 16 vCPUs (Intel Xeon).", "melt, quench and vibrations of the glass with PET-MAD, 6 runs (112 atoms): 1,883 to 3,172 s each on 4 vCPUs (AMD EPYC).", "r²SCAN relaxation of the glass in our DFT code, 6 runs (112 atoms): 170 to 503 s each on 16 vCPUs (AMD EPYC, Intel Xeon).", "levels of the glass in our DFT code, once with HSE06 and twice with dielectric-dependent PBE0, 6 runs (112 atoms): 434 to 572 s each on 16 vCPUs (AMD EPYC).", "melt and quench of the insulator on the channel with PET-MAD, 10 runs (292 atoms): 1,064 to 2,584 s each on 16 vCPUs (AMD EPYC).", "r²SCAN relaxation of the stack in our DFT code, 10 runs (388 atoms): 235 to 606 s each on 16 vCPUs (AMD EPYC, Intel Xeon)."]}